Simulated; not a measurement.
{"step": "cyclo[CH2CH2CH2CH2CH2CH2]* → cyclo[CH2CH2CH2CH2CH2CH]* + H*", "face": "Ti₅Si₃(0001)", "about": "Part of a network of reactions for the thermal atomic layer deposition of Ti5Si3 on itself. The slab was cut from the crystal at rev-vdW-DF2's lattice (a = 7.444, c = 5.105 Å), and is 7.7 Å thick, with its lowest 53% of atoms held and Si and Ti outermost. In rev-vdW-DF2 it had the lowest surface energy of 13 endings of 3 low-index faces that aren't polar, each in its smallest cell, at chemical potentials midway between those of the film's equilibria with its two neighbouring solids. It's a magnet in rev-vdW-DF2, with up to 0.3 μB on an atom, and the learned potentials that proposed its structures take no spin. In rev-vdW-DF2's tests of this slab with Cl, CO and an adatom, a finer k-mesh than the energies' moved an energy of adsorption by up to 0.005 eV (0.2%), and more held layers by 0.08 eV (3.8%), where the percentages are of those energies' mean size. The moments lie in the slab's held underside, and the calculated crystal has none. They vary by a few μB a cell with the method and the k-mesh, at little cost in energy. r²SCAN+rVV10 would make the clean slab a stronger magnet, and 10 meV an atom lower than without spin, but that state isn't used.", "method": "Plane-wave PAW DFT in our DFT code. rev-vdW-DF2 made the structures and vibrations, from starts that learned potentials proposed, and r²SCAN+rVV10, optB88-vdW and RPBE are single points on those structures. optB88-vdW is close kin to rev-vdW-DF2, so their agreement shows little, and RPBE has no dispersion, so it binds large fragments too weakly. A star marks what is adsorbed. Each fragment is alone in its cell on a clean face, where a film that grows is crowded and rough. Energies are electronic, with no zero-point energy unless they say so. The slab is Ti54Si36, with its lowest 48 atoms held, in a cell of 1.44 nm² by 27.5 Å, with a dipole correction. Its k-mesh is 2×2 shifted for structures and 3×3 shifted for energies, which are extrapolated from a Gaussian smearing of 0.2 eV. Each energy had a search for lower electronic states. rev-vdW-DF2's also tested for a magnet, and the other methods have spin only where it found one. Wavenumbers are with the slab held still, so by the reduced mass the stretch of a bond to one of its atoms is too low, by up to about half where that atom is much the lighter. Reactants and products are each at their lowest found, and apart, from runs that aren't among those timed here. Free molecules and solids were relaxed in rev-vdW-DF2 too, in cells and meshes of their own, and each method has one cutoff for them and the slab. Atoms count as bonded within 1.22 times the sum of their covalent radii plus 0.1 Å, and hollows of different stacking aren't told apart.", "search": "The learned potential PET-MAD began 18 scans and 40 guesses with the bonds half made, and refined the lowest, which it also tried at 24 other places. Another learned potential climbed from 32 copies of the lowest tops. DFT tried 4 of the lowest paths, and a lower one may exist. Moves between sites and conformers are taken to be faster than the step. One calculator jumped between all these structures, which is the likely cause of any warning on its trajectory's energy.", "known_errors": ["Against 15 barriers of small molecules on Ru, Rh, Ir and NiAl, derived from measurements (three are those of functionals that match molecular beams, one of them RPBE), the mean absolute error was 0.41 eV (46% of the mean size) in rev-vdW-DF2, 0.50 (55%) in r²SCAN+rVV10, 0.35 (39%) in optB88-vdW and 0.16 (18%) in RPBE. On average rev-vdW-DF2 put the 7 from the gas 0.56 eV (77%) too low, the 5 splittings on the surface 0.29 eV (31%) too low and the 3 recombinations 0.28 eV (22%) too high. In rev-vdW-DF2, 29 differences between them of over 0.2 eV (0.87 on average) were 58% off, and 86% had the right sign. So rev-vdW-DF2 missed our pass mark (0.2 eV and 25%, with differences under 50% off and 85% right in sign). RPBE met it. Trends between faces are barely tested. No measured case had a halogen, a precursor or a large ligand, or was on Mo or a silicide.", "A random 162 steps were searched again on PET-MAD alone, about three times as hard and from another seed. In rev-vdW-DF2 its top was over 0.1 eV lower (about 14% of a typical barrier) in 24, and that much higher in 11. Only 10 of the lower ones were converged saddles that lead to the products, and those were at most 0.5 eV lower.", "As a test of the program alone, VASP made r²SCAN+rVV10 single points on the same structures for 1099 steps of smaller fragments without spin. Its barriers differed from our DFT code's by a mean 0.004 eV (0.6% of their mean size), and by at most 0.03."], "outcome": "The top is a saddle that was converged on DFT's forces, with a negative curvature along its mode. DFT relaxations from its two sides gave the structures before and after it. Those could stop at 0.05 eV/Å, so either may be a shelf and no true minimum.", "top_above_the_reactants_eV": {"rev-vdW-DF2": 0.44, "r²SCAN+rVV10": 0.4, "optB88-vdW": 0.58, "RPBE": 0.8, "range": "0.40 eV, 72% of their mean size (0.18 eV without RPBE)"}, "top_above_the_free_molecule_eV": {"rev-vdW-DF2": -0.26, "r²SCAN+rVV10": -0.32, "optB88-vdW": -0.2, "RPBE": 1.07, "range": "1.39 eV, 301% of their mean size (0.12 eV without RPBE)", "signs": "differ, but only by RPBE's"}, "reaction_energy_eV": {"rev-vdW-DF2": -1.74, "r²SCAN+rVV10": -1.91, "optB88-vdW": -1.58, "RPBE": -1.23, "range": "0.68 eV, 42% of their mean size (0.33 eV without RPBE)", "signs": "agree"}, "rates": {"about": "By transition-state theory, at kT/h over the highest in free energy of the top and the two sides, with no tunnelling, diffusion or count of equivalent paths. Where two fragments meet, a constant is per site, and is to be multiplied by both coverages. The adsorbate's atoms vibrate harmonically on a rigid slab, with imaginary modes and those under 50 cm⁻¹ raised to that, which understates the entropy of what is loosely bound.", "°C": [200, 300, 400], "forward": {"rev-vdW-DF2_zero_point_change_to_the_top_eV": -0.1, "rev-vdW-DF2_prefactor_over_the_top_at_300_°C_per_s": "8.1e+11", "log10_rate_constant_per_s": {"rev-vdW-DF2": [8.3, 8.9, 9.4], "r²SCAN+rVV10": [8.8, 9.3, 9.7], "optB88-vdW": [6.8, 7.7, 8.4], "RPBE": [4.5, 5.8, 6.7], "range": [4.3, 3.5, 3.0], "range_without_RPBE": [2.0, 1.6, 1.3]}}, "backward": {"rev-vdW-DF2_zero_point_change_to_the_top_eV": -0.02, "rev-vdW-DF2_prefactor_over_the_top_at_300_°C_per_s": "3.8e+13", "log10_rate_constant_per_s": {"rev-vdW-DF2": [-9.6, -5.5, -2.6], "r²SCAN+rVV10": [-10.9, -6.6, -3.6], "optB88-vdW": [-9.3, -5.2, -2.4], "RPBE": [-7.9, -4.1, -1.4], "range": [3.0, 2.5, 2.2], "range_without_RPBE": [1.6, 1.4, 1.2]}}, "from_the_gas": {"about": "Of an ideal gas that is trapped at every collision, and then either leaves or takes this step, on 15 sites a nm².", "collisions_per_site_and_s_at_10_Pa": [8800.0, 8000.0, 7400.0], "log10_chance_per_collision": {"rev-vdW-DF2": [-0.3, -0.7, -1.0], "r²SCAN+rVV10": [-0.1, -0.3, -0.6], "optB88-vdW": [-0.7, -1.1, -1.4], "RPBE": [-14.1, -12.2, -10.9], "range": [14.0, 11.9, 10.3], "range_without_RPBE": [0.6, 0.8, 0.8]}}}, "in_rev-vdW-DF2": {"apart": {"cyclo[CH2CH2CH2CH2CH2CH2]*": "no bond to the slab", "cyclo[CH2CH2CH2CH2CH2CH]*": "C to 3 Ti; H to 1 Ti (×3); C to 1 Ti (×2)", "H*": "H to 3 Ti"}, "along_the_path": {"before": {"eV_against_the_top_on_the_structures_mesh": -0.3, "parting_C10–H11_Å": 1.16, "bonded": "no bond to the slab"}, "top": {"eV_against_the_top_on_the_structures_mesh": 0.0, "parting_C10–H11_Å": 1.49, "bonded": "C to 1 Ti (×2); C to 2 Ti; H to 3 Ti"}, "after": {"eV_against_the_top_on_the_structures_mesh": -1.45, "parting_C10–H11_Å": 2.96, "bonded": "C to 1 Ti (×2); H to 1 Ti (×4); C to 3 Ti"}}, "at_the_top": {"bonds_to_the_slab_Å": {"C7–Ti(s)": [2.53], "C10–Ti(s)": [2.54, 2.54], "H11–Ti(s)": [1.9, 1.9, 1.94], "C13–Ti(s)": [2.53]}, "own_bonds_Å": {"C1–C4": 1.53, "C4–C7": 1.54, "C7–C10": 1.52, "C10–C13": 1.52, "C1–C16": 1.53, "C13–C16": 1.54}, "bader_charge_e": -0.54, "bader_charges_e": {"C1": 0.05, "C4": 0.06, "C7": -0.05, "C10": -0.19, "C13": -0.05, "C16": 0.06}, "work_function_eV": {"clean": 4.54, "with_it": 3.65}, "d_band_centre_of_the_bonded_atoms_when_clean_eV": 0.95, "moment_of_the_cell_μB": {"clean": 2.07, "with_it": 3.2}, "largest_move_of_a_slab_atom_Å": 0.24, "wavenumbers_cm-1": "883i 42 70 109 118 153 190 252 307 403 440 466 606 776 785 824 869 881 899 968 999 1031 1047 1068 1088 1143 1154 1199 1226 1242 1249 1291 1294 1300 1321 1334 1358 1394 1394 1404 1432 1435 1445 2690 2694 2835 2916 2918 2925 2934 2937 2977 2982 2984", "structure_Å": "C1 0.00 0.00 4.62; H2 0.96 -0.55 4.58; H3 -0.24 0.14 5.69; C4 0.19 1.37 3.96; H5 1.03 1.91 4.41; H6 -0.71 1.99 4.10; C7 0.43 1.19 2.45; H8 0.54 2.22 2.01; H9 1.38 0.64 2.29; C10 -0.73 0.43 1.85; H11 -1.07 0.62 0.41; H12 -1.67 0.96 2.12; C13 -0.81 -0.97 2.44; H14 0.14 -1.52 2.29; H15 -1.65 -1.58 2.01; C16 -1.09 -0.85 3.96; H17 -1.14 -1.85 4.41; H18 -2.08 -0.38 4.10; Ti(s) 0.55 1.48 -0.06; Ti(s) -1.01 -1.21 -0.06; Ti(s) -2.64 1.53 -0.27"}}, "notes": ["In RPBE the reactant lies above the free molecule at this structure, so that method's rates here mean little.", "No barrier was sought between the gas and its adsorbed state."], "doubts": ["Some of these results are doubtful; see the notes after them."], "notes_on_the_results": {"doubts": ["cyclo[CH2CH2CH2CH2CH2CH2]* has no spin in r²SCAN+rVV10, which would make the slab a stronger magnet. Its energy includes rev-vdW-DF2's change with spin less the clean slab's, of -0.02 eV.", "cyclo[CH2CH2CH2CH2CH2CH2]* had the program's warning on its electronic state: unconfirmed state.", "cyclo[CH2CH2CH2CH2CH2CH]* has no spin in r²SCAN+rVV10, which would make the slab a stronger magnet. Its energy includes rev-vdW-DF2's change with spin less the clean slab's, of -0.03 eV.", "cyclo[CH2CH2CH2CH2CH2CH]* had the program's warning on its electronic state: unconfirmed state.", "H* has no spin in r²SCAN+rVV10, which would make the slab a stronger magnet. Its energy includes rev-vdW-DF2's change with spin less the clean slab's, of -0.03 eV.", "H* had the program's warning on its electronic state: changed order, unconfirmed state.", "The top has no spin in r²SCAN+rVV10, which would make the slab a stronger magnet. Its energy includes rev-vdW-DF2's change with spin less the clean slab's, of -0.02 eV.", "The top had the program's warning on its electronic state: unconfirmed state."]}, "run_times": ["a search for a fragment's poses with the learned potential PET-MAD (108 atoms): 1,027 s on 16 vCPUs (AMD EPYC).", "a search for a step's saddles with the learned potential PET-MAD (108 atoms): 787 s on 16 vCPUs (AMD EPYC).", "rev-vdW-DF2 search for a saddle and its ends in our DFT code, with the learned potential PET-MAD choosing the steps, 2 runs (108 atoms): 2,390 to 9,150 s each on 16 vCPUs (AMD EPYC, Intel Xeon).", "rev-vdW-DF2 relaxation of a slab in our DFT code (90 atoms): 360 s on 16 vCPUs (AMD EPYC).", "rev-vdW-DF2 single point on a slab in our DFT code, with a search for lower electronic states, 4 runs (90 to 108 atoms): 103 to 3,225 s each on 16 vCPUs (AMD EPYC, Intel Xeon).", "r²SCAN+rVV10 single point on a slab in our DFT code, with a search for lower electronic states, 2 runs (90 to 108 atoms): 168 to 733 s each on 16 vCPUs (AMD EPYC, Intel Xeon).", "optB88-vdW single point on a slab in our DFT code, with a search for lower electronic states (90 atoms): 2,312 s on 16 vCPUs (Intel Xeon).", "RPBE single point on a slab in our DFT code, with a search for lower electronic states (90 atoms): 973 s on 16 vCPUs (AMD EPYC).", "searches for saddles and their ends with a learned potential, and not DFT (108 atoms): 43 s on one shared H100.", "rev-vdW-DF2 single point on a slab in our DFT code, with a search for lower electronic states (108 atoms): 1,063 s on 32 vCPUs (AMD EPYC).", "optB88-vdW single point on a slab in our DFT code, with a search for lower electronic states (108 atoms): 391 s on 32 vCPUs (AMD EPYC).", "RPBE single point on a slab in our DFT code, with a search for lower electronic states (108 atoms): 433 s on 32 vCPUs (AMD EPYC).", "rev-vdW-DF2 force constants of an adsorbate by finite differences in our DFT code, 3 runs (108 atoms): 2,409 to 5,555 s each on 16 vCPUs (AMD EPYC, Intel Xeon)."]}